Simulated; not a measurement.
{"formula": "Mg6RhPd5", "space_group": "Cmmm", "property": "electric field gradients and quadrupole couplings", "method": {"name": "r²SCAN", "program": "our DFT code", "known_error": "In our tests on 74 crystals, 83 quadrupole couplings of various elements lay typically 10% from the measured ones, and within 25% four times in five, though small ones can be far off."}, "notes": ["The gradients are for atoms at rest. Vzz is the tensor's principal value of largest size. A coupling is the size of eQVzz/h, for the isotope's tabulated quadrupole moment Q (Stone, IAEA, INDC(NDS)-0833, 2021). A site's number counts its element's sites in the structure's order."], "caution": "Some of these results are doubtful; see the notes after them.", "values": {"sites": {"Mg1": {"Vzz_1e21_V_per_m2": -0.31, "asymmetry": 0.56, "Vzz_axis": "along a", "isotope": "25Mg", "quadrupole_coupling_size_MHz": 1.49, "highest_NQR_line_MHz": 0.424}, "Mg2": {"Vzz_1e21_V_per_m2": -0.23, "asymmetry": 0.65, "Vzz_axis": "at 13° to its shortest bond (to Rh)", "isotope": "25Mg", "quadrupole_coupling_size_MHz": 1.1, "highest_NQR_line_MHz": 0.308}, "Rh": {"Vzz_1e21_V_per_m2": null}, "Pd1": {"Vzz_1e21_V_per_m2": -2.61, "asymmetry": 0.06, "isotope": "105Pd", "quadrupole_coupling_size_MHz": 41.7, "highest_NQR_line_MHz": 12.5}, "Pd2": {"Vzz_1e21_V_per_m2": 1.74, "asymmetry": 0.27, "isotope": "105Pd", "quadrupole_coupling_size_MHz": 27.7, "highest_NQR_line_MHz": 8.2}, "Pd3": {"Vzz_1e21_V_per_m2": 0.51, "asymmetry": 0.04, "isotope": "105Pd", "quadrupole_coupling_size_MHz": 8.11, "highest_NQR_line_MHz": 2.43}}}, "structure": {"cell": {"a": 4.424, "b": 13.27, "c": 6.312}, "sites": [["Mg", "4k", 0, 0, 0.2459], ["Mg", "8n", 0, 0.3351, 0.2478], ["Rh", "2b", 0.5, 0, 0], ["Pd", "2c", 0.5, 0, 0.5], ["Pd", "4i", 0, 0.1675, 0], ["Pd", "4j", 0, 0.1679, 0.5]], "relaxed_in": "r²SCAN", "starting_structure": "a calculated one from the Alexandria database"}, "ground_state": {"method": "r²SCAN", "program": "our DFT code", "energy_above_hull_meV_per_atom": 0, "magnetic_order": "none"}, "notes_on_the_results": {"notes": ["In 10²¹ V/m², Vzz comes out as −0.41 (asymmetry 0.67) at Rh. That isn't given as a value, since it changes much with the k-points.", "At Mg1, a coarser mesh of k-points changes the gradient by 8%.", "At Mg2, a coarser mesh of k-points changes the gradient by 6%.", "The gradient at Pd1, Pd2 and Pd3 is what is left of large parts that cancel. In our repeats of gradients over 0.3 × 10²¹ V/m² that passed our other checks, our DFT code's and VASP's sizes differed by over a quarter at 3 of 36 sites of Pd and 12 of 55 of Pt.", "At Pd1, Pd2 and Pd3, a coarser mesh of k-points may change the gradient by up to a quarter, or by 0.04 × 10²¹ V/m² where it is small."]}, "run_times": {"this_property": ["Our DFT code, r²SCAN single point with electric field gradients (12 atoms, 1,050 k-points): 21 s on 16 vCPUs (AMD EPYC).", "Our DFT code, r²SCAN single point with electric field gradients (12 atoms, 480 k-points): 32 s on 4 vCPUs (AMD EPYC).", "Together these used 7.7 vCPU-minutes."]}}